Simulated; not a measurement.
{"formula": "La6RuSe5", "space_group": "C2/m", "property": "Bader charges", "method": {"name": "r²SCAN+rVV10, with Bader's analysis of the density", "program": "our DFT code", "known_error": "In our tests on over 100 crystals, our DFT code's and VASP's mean charges of an element differed by 0.01 e in the median, and by about 0.3 e at most, in perchlorates, where our DFT code's match a calculation with all the electrons."}, "notes": ["A Bader charge is not an oxidation state: in a salt it's usually smaller, and in an alloy it also counts how the atoms share the space.", "Our own script averages the atoms' charges, and gives any maximum of the density on a bond between two like atoms of a non-metal or metalloid to those atoms.", "Electrons between the atoms, as in an electride, count as an atom's unless the density has a maximum there."], "caution": "The crystal's structure or ground state is in some doubt; see the notes after the results.", "structure": {"cell": {"a": 7.495, "b": 12.927, "c": 7.444, "beta": 109.55}, "sites": [["La", "4i", 0.233, 0, 0.7601], ["La", "8j", 0.235, 0.1566, 0.2366], ["Ru", "2a", 0, 0, 0], ["Se", "2d", 0, 0.5, 0.5], ["Se", "4g", 0, 0.3343, 0], ["Se", "4h", 0, 0.1749, 0.5]], "relaxed_in": "r²SCAN+rVV10", "starting_structure": "a calculated one from the Alexandria database"}, "values": {"mean_charges_e": {"La": 1.53, "Ru": -2.05, "Se": -1.42}, "mean_basin_volumes_Å3": {"La": 23.3, "Ru": 33.4, "Se": 33.3}}, "ground_state": {"method": "r²SCAN+rVV10", "program": "our DFT code", "energy_above_hull_meV_per_atom": 10, "magnetic_order": "ferromagnetic", "kind_of_order_is_decided_in_this_method": false}, "notes_on_the_results": {"notes": ["The remaining notes are on the crystal's structure and ground state.", "The magnetic order is undecided, since the lowest states are too close to rank with confidence. DFT often gives a metal weak moments that the real one lacks, so this one's may not be real."]}, "run_times": {"this_property": ["Our DFT code, r²SCAN+rVV10 single point with Bader charges (12 atoms, 288 k-points, spin-polarised): 89 s on 16 vCPUs (AMD EPYC)."]}}